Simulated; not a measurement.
{"step": "CH3NH2* → CH3* + NH2*", "face": "Al₃Sc(111)", "about": "Part of a network of reactions for the thermal atomic layer deposition of Al3Sc on itself. The slab was cut from the crystal at rev-vdW-DF2's lattice (a = 4.094 Å), and is 7.3 Å thick, with its lowest 50% of atoms held and Al and Sc outermost. In rev-vdW-DF2 it had the lowest surface energy of 9 endings of 5 low-index faces that aren't polar, each in its smallest cell, at chemical potentials midway between those of the film's equilibria with its two neighbouring solids. In rev-vdW-DF2's tests of this slab with Cl, CO and an adatom, a finer k-mesh than the energies' moved an energy of adsorption by up to 0.03 eV (2.3%), a wider cell (where the site was the same) by 0.04 eV (2.8%), and more held layers by 0.11 eV (7.6%), where the percentages are of those energies' mean size.", "method": "Plane-wave PAW DFT in our DFT code. rev-vdW-DF2 made the structures and vibrations, from starts that learned potentials proposed, and r²SCAN+rVV10, optB88-vdW and RPBE are single points on those structures. optB88-vdW is close kin to rev-vdW-DF2, so their agreement shows little, and RPBE has no dispersion, so it binds large fragments too weakly. A star marks what is adsorbed. Each fragment is alone in its cell on a clean face, where a film that grows is crowded and rough. Energies are electronic, with no zero-point energy unless they say so. The slab is Al48Sc16, with its lowest 32 atoms held, in a cell of 1.16 nm² by 25 Å, with a dipole correction. Its k-mesh is 2×2 shifted for structures and 3×3 shifted for energies, which are extrapolated from a Gaussian smearing of 0.2 eV. Each energy had a search for lower electronic states. rev-vdW-DF2's also tested for a magnet, and the other methods have spin only where it found one. Wavenumbers are with the slab held still, so by the reduced mass the stretch of a bond to one of its atoms is too low, by up to about half where that atom is much the lighter. Reactants and products are each at their lowest found, and apart, from runs that aren't among those timed here. Free molecules and solids were relaxed in rev-vdW-DF2 too, in cells and meshes of their own, and each method has one cutoff for them and the slab. Atoms count as bonded within 1.22 times the sum of their covalent radii plus 0.1 Å, and hollows of different stacking aren't told apart.", "search": "The learned potential PET-MAD began 18 scans and 40 guesses with the bonds half made, and refined the lowest, which it also tried at 24 other places. Another learned potential climbed from 32 copies of the lowest tops. DFT tried 3 of the lowest paths, and a lower one may exist. Moves between sites and conformers are taken to be faster than the step. One calculator jumped between all these structures, which is the likely cause of any warning on its trajectory's energy.", "known_errors": ["Against 15 barriers of small molecules on Ru, Rh, Ir and NiAl, derived from measurements (three are those of functionals that match molecular beams, one of them RPBE), the mean absolute error was 0.41 eV (46% of the mean size) in rev-vdW-DF2, 0.50 (55%) in r²SCAN+rVV10, 0.35 (39%) in optB88-vdW and 0.16 (18%) in RPBE. On average rev-vdW-DF2 put the 7 from the gas 0.56 eV (77%) too low, the 5 splittings on the surface 0.29 eV (31%) too low and the 3 recombinations 0.28 eV (22%) too high. In rev-vdW-DF2, 29 differences between them of over 0.2 eV (0.87 on average) were 58% off, and 86% had the right sign. So rev-vdW-DF2 missed our pass mark (0.2 eV and 25%, with differences under 50% off and 85% right in sign). RPBE met it. Trends between faces are barely tested. No measured case had a halogen, a precursor or a large ligand, or was on Mo or a silicide.", "A random 162 steps were searched again on PET-MAD alone, about three times as hard and from another seed. In rev-vdW-DF2 its top was over 0.1 eV lower (about 14% of a typical barrier) in 24, and that much higher in 11. Only 10 of the lower ones were converged saddles that lead to the products, and those were at most 0.5 eV lower.", "As a test of the program alone, VASP made r²SCAN+rVV10 single points on the same structures for 1099 steps of smaller fragments without spin. Its barriers differed from our DFT code's by a mean 0.004 eV (0.6% of their mean size), and by at most 0.03."], "outcome": "The top is a saddle that was converged on DFT's forces, with a negative curvature along its mode. DFT relaxations from its two sides gave the structures before and after it. Those could stop at 0.05 eV/Å, so either may be a shelf and no true minimum.", "top_above_the_reactants_eV": {"rev-vdW-DF2": 1.82, "r²SCAN+rVV10": 1.94, "optB88-vdW": 1.81, "RPBE": 2.01, "range": "0.20 eV, 11% of their mean size (0.13 eV without RPBE)"}, "top_above_the_free_molecule_eV": {"rev-vdW-DF2": 0.66, "r²SCAN+rVV10": 0.7, "optB88-vdW": 0.62, "RPBE": 1.36, "range": "0.74 eV, 89% of their mean size (0.08 eV without RPBE)", "signs": "agree"}, "reaction_energy_eV": {"rev-vdW-DF2": -0.62, "r²SCAN+rVV10": -0.74, "optB88-vdW": -0.67, "RPBE": -0.37, "range": "0.37 eV, 62% of their mean size (0.12 eV without RPBE)", "signs": "agree"}, "rates": {"about": "By transition-state theory, at kT/h over the highest in free energy of the top and the two sides, with no tunnelling, diffusion or count of equivalent paths. Where two fragments meet, a constant is per site, and is to be multiplied by both coverages. The adsorbate's atoms vibrate harmonically on a rigid slab, with imaginary modes and those under 50 cm⁻¹ raised to that, which understates the entropy of what is loosely bound.", "°C": [200, 300, 400], "forward": {"rev-vdW-DF2_zero_point_change_to_the_top_eV": -0.18, "rev-vdW-DF2_prefactor_over_the_top_at_300_°C_per_s": "9.3e+12", "log10_rate_constant_per_s": {"rev-vdW-DF2": [-4.6, -1.5, 0.8], "r²SCAN+rVV10": [-5.9, -2.5, -0.1], "optB88-vdW": [-4.5, -1.4, 0.9], "RPBE": [-6.7, -3.1, -0.7], "range": [2.2, 1.7, 1.6], "range_without_RPBE": [1.4, 1.1, 1.0]}}, "backward": {"rev-vdW-DF2_zero_point_change_to_the_top_eV": -0.03, "rev-vdW-DF2_prefactor_over_the_top_at_300_°C_per_s": "6.6e+13", "log10_rate_constant_per_s": {"rev-vdW-DF2": [-12.0, -7.4, -4.2], "r²SCAN+rVV10": [-14.5, -9.5, -6.0], "optB88-vdW": [-12.4, -7.7, -4.5], "RPBE": [-11.3, -6.8, -3.7], "range": [3.2, 2.7, 2.3], "range_without_RPBE": [2.5, 2.1, 1.8]}}, "from_the_gas": {"about": "Of an ideal gas that is trapped at every collision, and then either leaves or takes this step, on 15 sites a nm².", "collisions_per_site_and_s_at_10_Pa": [14000.0, 13000.0, 12000.0], "log10_chance_per_collision": {"rev-vdW-DF2": [-9.3, -8.1, -7.2], "r²SCAN+rVV10": [-9.8, -8.5, -7.5], "optB88-vdW": [-8.9, -7.8, -6.9], "RPBE": [-16.8, -14.3, -12.5], "range": [7.9, 6.5, 5.6], "range_without_RPBE": [0.9, 0.7, 0.6]}}}, "in_rev-vdW-DF2": {"apart": {"CH3NH2*": "N to 1 Sc", "CH3*": "C to 1 Al and 1 Sc; H to 1 Sc", "NH2*": "N to 1 Al and 1 Sc"}, "along_the_path": {"before": {"eV_against_the_top_on_the_structures_mesh": -1.81, "parting_C1–N5_Å": 1.48, "bonded": "N to 1 Sc"}, "top": {"eV_against_the_top_on_the_structures_mesh": 0.0, "parting_C1–N5_Å": 2.09, "bonded": "C to 1 Sc; H to 1 Sc; N to 1 Al and 1 Sc"}, "after": {"eV_against_the_top_on_the_structures_mesh": -2.31, "parting_C1–N5_Å": 3.58, "bonded": "C to 1 Al and 1 Sc; H to 1 Sc; N to 1 Al and 1 Sc"}}, "at_the_top": {"bonds_to_the_slab_Å": {"C1–Sc(s)": [2.56], "H4–Sc(s)": [2.2], "N5–Al(s)": [2.03], "N5–Sc(s)": [2.45]}, "own_bonds_Å": {"C1–H2": 1.09, "C1–H3": 1.09, "C1–H4": 1.12, "N5–H6": 1.03, "N5–H7": 1.03}, "bader_charge_e": -0.59, "bader_charges_e": {"C1": -0.14, "H2": 0.04, "H3": 0.04, "H4": -0.01, "N5": -1.26, "H6": 0.37, "H7": 0.36}, "work_function_eV": {"clean": 4.43, "with_it": 3.83}, "d_band_centre_of_the_bonded_atoms_when_clean_eV": 1.95, "largest_move_of_a_slab_atom_Å": 0.25, "wavenumbers_cm-1": "487i 29 99 124 167 174 338 538 600 719 826 868 1090 1297 1380 1476 2736 3055 3144 3298 3401", "structure_Å": "C1 0.00 0.00 2.59; H2 -0.08 0.98 3.07; H3 -0.18 -0.86 3.24; H4 0.95 -0.11 2.02; N5 -1.86 0.01 1.64; H6 -2.17 -0.80 2.20; H7 -2.17 0.86 2.13; Sc(s) -0.01 -0.07 0.04; Al(s) -2.89 -0.14 -0.10"}}, "notes": ["No barrier was sought between the gas and its adsorbed state."], "run_times": ["a search for a fragment's poses with the learned potential PET-MAD (71 atoms): 135 s on 16 vCPUs (AMD EPYC).", "a search for a step's saddles with the learned potential PET-MAD (71 atoms): 995 s on 16 vCPUs (AMD EPYC).", "rev-vdW-DF2 search for a saddle and its ends in our DFT code, with the learned potential PET-MAD choosing the steps, 2 runs (71 atoms): 479 to 612 s each on 16 vCPUs (AMD EPYC).", "rev-vdW-DF2 relaxation of a slab in our DFT code (64 atoms): 17 s on 16 vCPUs (AMD EPYC).", "rev-vdW-DF2 single point on a slab in our DFT code, with a search for lower electronic states, 3 runs (64 to 71 atoms): 14 to 396 s each on 16 vCPUs (AMD EPYC).", "r²SCAN+rVV10 single point on a slab in our DFT code, with a search for lower electronic states, 2 runs (64 to 71 atoms): 59 to 123 s each on 16 vCPUs (AMD EPYC).", "optB88-vdW single point on a slab in our DFT code, with a search for lower electronic states, 2 runs (64 to 71 atoms): 23 to 40 s each on 16 vCPUs (AMD EPYC).", "RPBE single point on a slab in our DFT code, with a search for lower electronic states, 2 runs (64 to 71 atoms): 12 to 25 s each on 16 vCPUs (AMD EPYC, Intel Xeon).", "searches for saddles and their ends with a learned potential, and not DFT (71 atoms): 14 s on one shared H100.", "rev-vdW-DF2 force constants of an adsorbate by finite differences in our DFT code, 2 runs (71 atoms): 226 to 313 s each on 16 vCPUs (AMD EPYC)."]}